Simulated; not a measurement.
{"formula": "Sc10In3Te3", "space_group": "P-62m", "property": "orbital make-up of the electronic states", "method": {"name": "r²SCAN, with Löwdin's projections of the states", "program": "our DFT code", "known_error": "In our tests on 61 crystals, our DFT code and VASP agreed within 0.05 eV on a centre and 1 point on a share nine times in ten, but another choice of orbitals often changes a share by 10 to 60% of itself, and typically moves a centre by 0.1 eV, or by 0.3 for an early metal's d and 0.7 for a metal's p."}, "notes": ["Our DFT code projects the states on free atoms' orbitals, made orthogonal by Löwdin's method, and our own script averages over energy, so counts and shares are approximate.", "A shell's centre is the mean energy of the middle 80% of its filled states, over all its element's atoms, and its marks are the means around their 10% and 90% points. Its count includes its share of the bonds, so a formally empty shell has one too.", "Energies are from the Fermi level, and states are counted down to −17 eV. A shell may have gaps between its marks, so its centre is a mean and needn't be a level. Weight in a distant band can pull a mark far out, and the centre too.", "Densities of states are of both spins, and are converged to about 5%, except beside narrow peaks and in dips. Those at the Fermi level are averaged over about 0.1 eV, so beside a steep edge they take in its tail.", "The rest of the states lies in shells that aren't named, such as most elements' outer s, or in no orbital, as between the atoms. Most metals' empty p shells aren't projected on, so their neighbours' counts and shares take in part of that weight.", "The d shell of Sc is wide enough to take in part of the neighbours' states, so its weight in the filled states and at the Fermi level can be too high.", "These states are calculated without spin–orbit coupling, which would split In 5p and Te 5p."], "caution": "The crystal's structure or ground state is in some doubt; see the notes after the results.", "values": {"filled_shells": {"Sc 3d": {"electrons_per_atom": 1.9, "centre_eV": -1.47, "lower_mark_eV": -5.2, "upper_mark_eV": -0.3}, "In 5s": {"electrons_per_atom": 1.3, "centre_eV": -5.83, "lower_mark_eV": -7.0, "upper_mark_eV": -3.6}, "In 5p": {"electrons_per_atom": 2.9, "centre_eV": -1.78, "lower_mark_eV": -4.9, "upper_mark_eV": -0.7}, "Te 5s": {"electrons_per_atom": 1.7, "centre_eV": -12.92, "lower_mark_eV": -13.2, "upper_mark_eV": -10.9}, "Te 5p": {"electrons_per_atom": 4.4, "centre_eV": -4.73, "lower_mark_eV": -6.1, "upper_mark_eV": -3.1}}, "states_at_the_fermi_level_per_eV_per_atom": 0.49, "mean_states_per_eV_per_atom_in_ranges_from_the_fermi_level": {"−1.5 to 0 eV": 0.84, "−0.3 to 0 eV": 0.59, "0 to 0.3 eV": 0.68, "0 to 1.5 eV": 0.95}, "shares_at_the_fermi_level_percent": {"Sc 3d": 86, "In 5p": 5, "Te 5p": 1, "the rest": 8}, "states_at_the_fermi_level_per_eV_per_atom_of_its_element": {"Sc 3d": 0.67, "In 5s": 0.004, "In 5p": 0.13, "Te 5s": 0.006, "Te 5p": 0.034}}, "structure": {"cell": {"a": 8.456, "c": 5.984}, "sites": [["Sc", "3f", 0.2368, 0, 0], ["Sc", "3g", 0.76, 0, 0.5], ["Sc", "4h", "1/3", "2/3", 0.2488], ["In", "3f", 0.6097, 0, 0], ["Te", "3g", 0.389, 0, 0.5]], "relaxed_in": "r²SCAN", "starting_structure": "a calculated one from the Alexandria database"}, "ground_state": {"method": "r²SCAN", "program": "our DFT code", "energy_above_hull_meV_per_atom": 35, "magnetic_order": "antiferromagnetic"}, "notes_on_the_results": {"notes": ["Within 1.5 eV of the Fermi level the density of states, per eV and atom and averaged over about 0.1 eV, is highest (1.27) at +1.10 eV. Within 1.5 eV of the Fermi level it is lowest (0.48) at −0.05 eV.", "The remaining notes are on the crystal's structure and ground state.", "DFT often gives a metal weak moments that the real one lacks, so this one's may not be real."]}, "run_times": {"this_property": ["Our DFT code, r²SCAN single point with density of states (16 atoms, 150 k-points, 891-point k-mesh for the density of states, spin-polarised): 2.5 min on 16 vCPUs (AMD EPYC)."]}}